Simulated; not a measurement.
{"formula": "AgBi2Se3Cl", "space_group": "P2_1/m", "property": "point defect", "of": {"defect": "O on Cl's site"}, "method": {"name": "r²SCAN+rVV10 supercell at one k-point, searched from several starting structures in PBEsol, corrected for its size, and set against HSE06's band edges", "program": "VASP 6.6.1, with our DFT code for the band edges and the permittivity, and pydefect 0.10.1 for the correction", "known_error": "Twenty-four acceptors' levels were 0.26 eV from measured ones on average, and mostly too deep; formation energies were 0.5 eV off for Schottky and Frenkel pairs, nearly all in halides, and a like calculation of neutral oxygen vacancies was 0.8 eV off."}, "notes": ["Charges from +1 to −1 were calculated, in a supercell of 56 atoms whose images lie 11.5 Å apart. There, at one mean-value k-point, away from Γ, VASP relaxed ten defect structures with PBEsol, and then, with r²SCAN+rVV10, the best at each charge that the defect held. A relaxation stops, often at its first step in the second functional, once it is predicted to gain under 4 meV more in the first or 8 meV in the second, and that gain is counted. One that runs out of steps may have up to 50 meV left. The size correction (after Kumagai and Oba) uses a static permittivity of 21 to 115 by axis.", "Cl₂ and O₂ are taken as no richer than at 1000 K and 1 bar, and all else is at 0 K.", "Only the nearest neighbours are listed, so longer bonds may be left out.", "The remaining notes are on the crystal's structure and ground state.", "r²SCAN+rVV10 puts Cu's and Ag's filled d levels too high, so such a compound's gap is typically 0.6 to 1.1 eV too narrow, and can close.", "With spin–orbit coupling a gap in r²SCAN+rVV10 is usually too narrow, so it needn't be nearer the real one than the gap without."], "caution": "Some of these results are doubtful; see the notes after them.", "values": {"host_band_gap_eV": 1.1, "stable_charges": [0, -1], "transition_levels": [{"charges": "0/-1", "above_valence_band_eV": 0.0, "below_conduction_band_eV": 1.1, "kind": "shallow acceptor"}], "formation_energy_with_fermi_level_at_valence_band_top_eV": {"0": 1.89, "-1": 1.9}, "formation_energy_with_fermi_level_in_mid_gap_eV": 1.34, "growth_for_these_energies": {"favours_the_defect": "most", "chemical_potentials_from_elements_at_0_K_eV": {"O": -2.05, "Cl": -1.4}, "in_equilibrium_with": ["solid AgBiSe₂ from the Materials Project", "solid AgSe₂ (structure by analogy)", "solid Bi₂Se₃ from the Materials Project", "solid BiOCl from the Materials Project"]}}, "structure": {"cell": {"a": 8.025, "b": 4.105, "c": 11.145, "beta": 104.13}, "sites": [["Ag", "2e", 0.0488, 0.25, 0.4136], ["Bi", "2e", 0.1912, 0.25, 0.9329], ["Bi", "2e", 0.5334, 0.25, 0.3425], ["Se", "2e", 0.0458, 0.25, 0.151], ["Se", "2e", 0.2024, 0.25, 0.6649], ["Se", "2e", 0.69, 0.25, 0.5884], ["Cl", "2e", 0.5948, 0.25, 0.9021]], "relaxed_in": "r²SCAN+rVV10", "starting_structure": "a measured one from the Crystallography Open Database"}, "ground_state": {"method": "r²SCAN+rVV10", "program": "our DFT code", "energy_above_hull_meV_per_atom": 0, "magnetic_order": "none"}, "notes_on_the_results": {"notes": ["Aligned by the mean electrostatic potential, HSE06's valence-band top lies 0.28 eV below r²SCAN+rVV10's, and its conduction-band bottom 0.13 eV above r²SCAN+rVV10's, whose gap is 0.70 eV with the supercell's settings. These values leave out spin–orbit coupling, which narrows the ground state's gap by 0.23 eV. Unless it is said below, a deep level stays put while those edges move, so its depth changes by that edge's shift.", "The level (0/−1) is shallow: no deeper state of its hole was found by a search that began in PBEsol, and a hydrogen-like model with a calculated band mass of 0.56 free-electron masses binds it by under 0.01 eV.", "At a charge of −1, it has 3 Bi at 2.14 to 3.52 Å and 2 Cl at 3.28 to 3.31 Å, where Cl had 5 Bi at 3.00 to 3.37 Å, 1 Se at 3.58 Å and 2 Cl at 3.59 Å (of which 2 Bi are now 4.10 Å away and 1 Se is now 4.27 Å away), and lies 0.9 Å off the site.", "With the Fermi level at the valence-band top, the formation energy is 3.32 eV at a charge of +1. By these runs that charge is never stable, and in a larger cell the defect may not keep it."]}, "run_times": {"this_property": ["Our DFT code, r²SCAN single point (14 atoms, 30 k-points): 15 s on 4 vCPUs (AMD EPYC).", "Our DFT code, r²SCAN single point (14 atoms, 120 k-points): 10 s on 16 vCPUs (AMD EPYC).", "Our DFT code, r²SCAN single point with band energies, 2 runs (14 atoms, 70 k-points): 16 s (bands at 79 k-points) and 20 s (bands at 134 k-points) on 16 vCPUs (AMD EPYC).", "Our DFT code, r²SCAN single point with band energies, 3 runs (14 atoms, 70 k-points): from 20 s (bands at 5 k-points) to 22 s (bands at 10 k-points) on 4 vCPUs (AMD EPYC), summing to 63 s.", "Our DFT code, HSE06 single point with band energies (14 atoms, 48 k-points, bands at 6 k-points): 5.1 min on 16 vCPUs (AMD EPYC).", "Our DFT code, HSE06 single point (14 atoms, 48 k-points): 3.6 min on 16 vCPUs (AMD EPYC).", "Our DFT code, r²SCAN single point with band energies (14 atoms, 70 k-points, bands at 4 k-points): 19 s on 4 vCPUs (AMD EPYC).", "Our DFT code, r²SCAN DFPT Γ-point phonons, permittivity and Born charges with their ground state (14 atoms, 70 k-points, 270-point k-mesh for the density and further k-points of its own for the field's response): 5.3 min on 16 vCPUs (AMD EPYC).", "Our DFT code, r²SCAN DFPT Γ-point phonons with their ground state (14 atoms, 240 k-points): 2.6 min on 16 vCPUs (AMD EPYC).", "pydefect, finite-size charge corrections, 9 runs: 2 to 4 s each on 4 vCPUs, summing to 27 s.", "Its runs, timed or not, include those on the perfect crystal, and any on an element, but not those behind its hull of competing phases."]}}